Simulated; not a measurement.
{"formula": "InSnSb", "space_group": "R3m", "property": "orbital make-up of the electronic states", "method": {"name": "r²SCAN+rVV10, with Löwdin's projections of the states", "program": "our DFT code", "known_error": "In our tests on 61 crystals, our DFT code and VASP agreed within 0.05 eV on a centre and 1 point on a share nine times in ten, but another choice of orbitals often changes a share by 10 to 60% of itself, and typically moves a centre by 0.1 eV, or by 0.3 for an early metal's d and 0.7 for a metal's p."}, "notes": ["Our DFT code projects the states on free atoms' orbitals, made orthogonal by Löwdin's method, and our own script averages over energy, so counts and shares are approximate.", "A shell's centre is the mean energy of the middle 80% of its filled states, over all its element's atoms, and its marks are the means around their 10% and 90% points. Its count includes its share of the bonds, so a formally empty shell has one too.", "Energies are from the Fermi level, and states are counted down to −17 eV. A shell may have gaps between its marks, so its centre is a mean and needn't be a level. Weight in a distant band can pull a mark far out, and the centre too.", "Densities of states are of both spins, and are converged to about 5%, except beside narrow peaks and in dips. Those at the Fermi level are averaged over about 0.1 eV, so beside a steep edge they take in its tail.", "The rest of the states lies in shells that aren't named, such as most elements' outer s, or in no orbital, as between the atoms.", "These states are calculated without spin–orbit coupling, which would split In 5p, Sb 5p and Sn 5p."], "values": {"filled_shells": {"In 5s": {"electrons_per_atom": 1.4, "centre_eV": -4.86, "lower_mark_eV": -8.7, "upper_mark_eV": -1.3}, "In 5p": {"electrons_per_atom": 1.6, "centre_eV": null, "lower_mark_eV": null, "upper_mark_eV": -0.7}, "Sn 5s": {"electrons_per_atom": 1.5, "centre_eV": -7.02, "lower_mark_eV": -10.5, "upper_mark_eV": -2.3}, "Sn 5p": {"electrons_per_atom": 2.4, "centre_eV": -3.37, "lower_mark_eV": null, "upper_mark_eV": -0.9}, "Sb 5s": {"electrons_per_atom": 1.6, "centre_eV": -9.35, "lower_mark_eV": -11.3, "upper_mark_eV": -4.4}, "Sb 5p": {"electrons_per_atom": 3.4, "centre_eV": -3.04, "lower_mark_eV": -7.0, "upper_mark_eV": -0.9}}, "states_at_the_fermi_level_per_eV_per_atom": 0.4, "mean_states_per_eV_per_atom_in_ranges_from_the_fermi_level": {"−1.5 to 0 eV": 0.42, "−0.3 to 0 eV": 0.32, "0 to 0.3 eV": 0.44, "0 to 1.5 eV": 0.49}, "shares_at_the_fermi_level_percent": {"In 5p": 33, "Sn 5p": 29, "Sb 5p": 17, "In 5s": 7, "Sn 5s": 6, "Sb 5s": 5, "the rest": 3}, "states_at_the_fermi_level_per_eV_per_atom_of_its_element": {"In 5s": 0.085, "In 5p": 0.4, "Sn 5s": 0.077, "Sn 5p": 0.35, "Sb 5s": 0.061, "Sb 5p": 0.2}}, "structure": {"cell": {"a": 4.25, "c": 33.469}, "sites": [["In", "3a", 0, 0, 0], ["In", "3a", 0, 0, 0.1647], ["Sn", "3a", 0, 0, 0.2722], ["Sn", "3a", 0, 0, 0.7728], ["Sb", "3a", 0, 0, 0.3897], ["Sb", "3a", 0, 0, 0.5542]], "relaxed_in": "r²SCAN+rVV10", "starting_structure": "a calculated one from the Alexandria database"}, "ground_state": {"method": "r²SCAN+rVV10", "program": "our DFT code", "energy_above_hull_meV_per_atom": 132, "magnetic_order": "none"}, "notes_on_the_results": {"notes": ["Part of In 5p lies far down, among the s bands, which pull its lower mark down to −10.1 eV, and can pull its centre too, which comes out at −4.07 eV, so neither is given as a value.", "Part of Sn 5p lies far down, among the s bands, which pull its lower mark down to −8.6 eV, so that isn't given as a value.", "Within 1.5 eV of the Fermi level the density of states, per eV and atom and averaged over about 0.1 eV, is highest (0.62) at the lower end of that range. Within 1.5 eV of the Fermi level it is lowest (0.23) at −0.35 eV."]}, "run_times": {"this_property": ["Our DFT code, r²SCAN+rVV10 single point with density of states (6 atoms, 10×10×10 k-mesh, 18×18×18 k-mesh for the density of states): 48 s on 16 vCPUs (AMD EPYC)."]}}